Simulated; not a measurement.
{"material": "amorphous SiO₂/largely crystalline HfO₂ with an oxide layer of 50% Hg and 50% Sc", "family": "dipole layers between amorphous silica and largely crystalline hafnia", "design": {"dopant": "Sc", "codopant": "Hg", "share": 50}, "added_cations_1e14_per_cm2": {"Hg": 3.63, "Sc": 3.63}, "method": "Learned potentials made this structure. NEP89 quenched the two films, and PET-MAD relaxed them, and then, with every mass set to 25 u, melted the middle of the stack at 5000 K, held it at 3200 K for 4.5 ps, cooled it to 1400 K in 9 ps and then to 100 K, and relaxed it. r²SCAN at 500 eV (PAW, Γ point, dipole correction) then relaxed it for up to 12 steps, towards 0.12 eV/Å. Atoms tagged 0 stayed where the potentials put them, and those tagged 2 moved as one body. The undoped stacks' and crystalline oxides' values were calculated beforehand in the DFT code, with the same PAW files. A threshold shift is the vacuum step of a blank, which is the same stack with a layer of HfO₂, less this stack's.", "check_against_measurements": "This method missed its check: for six elements, differences between mean shifts were 0.32 V off, where 0.25 was allowed and predicting no change gives 0.44. That supports a large change's direction, and not its size. The other quantities are unchecked. No measured shift was compared for Hg. Measured with Sc alone, in other stacks: −0.05 V for a whole film of its oxide, with fixed charge taken out (Adachi et al., ECS Transactions 11(4), 157, 2007).", "limits": "There is no silicon channel, gate metal or fixed charge, and the layer was put at the interface by hand. The potentials have no explicit long-range electrostatics. PET-MAD's energies favour large dipoles more than r²SCAN's do, so it probably exaggerates differences between layers. The slab's free faces can set its gap. The melt's height is fixed by an assumed volume for each oxide, which the added thickness mostly repeats.", "note": "This is one small glass. Its step scatters from glass to glass by 0.6 to 1.2 V, depending on the layer, so only the mean of many is a prediction. A state's shares are as the DFT code divides it among the atoms, and another division would give other shares.", "zero_of_the_shifts": "The blank only adds HfO₂ to HfO₂, which should shift nothing, yet its vacuum step lies 0.26 ± 0.05 V from that of the stack with no layer, for an unknown cause. So the zero of these shifts is unsure by about that much, and those from the blank were mostly more negative than the measured ones.", "r2SCAN": {"vacuum_step_hafnia_less_silica_eV": -1.812, "slab_gap_eV": 1.74, "highest_filled_state_shares": {"O": 0.91, "Si": 0.03, "Hf": 0.0, "Hg": 0.05, "Sc": 0.01}, "lowest_empty_state_shares": {"O": 0.47, "Si": 0.04, "Hf": 0.02, "Hg": 0.47, "Sc": 0.01}, "threshold_shift_V": 0.836, "largest_force_left_eV_per_angstrom": 0.826, "dopants": {"Hg": {"effective_coordination_number": 2.13, "oxygen_bond_angstrom": 2.055, "share_of_its_oxygens_on_Si": 0.57, "share_of_its_oxygens_on_Hf": 0.57}, "Sc": {"effective_coordination_number": 4.88, "oxygen_bond_angstrom": 2.072, "share_of_its_oxygens_on_Si": 0.37, "share_of_its_oxygens_on_Hf": 0.63}}, "Si_O_Si_bridges": 41, "oxygens_on_one_Si": 14, "O_O_bonds": 0}, "structure_from_the_learned_potentials": {"cell_angstrom": [10.5, 10.5, 29.0], "elements": "O O O O O O Si O Si Si Si O O O O O Si Si Si O O O O O O Si Si Si O O O Si O O O O Si O O O O Si O O O O Si Si O O Si Si O O Si O O O O O Si Si Si Si O O O Si O O O Si O O Hf O O Hf O Hf O O O Hf O Hf O O O O Hf O Hf Hf Hf Hf O O O O O O Hf O O O Hf O Hf O O O O Hf O O Hf Hf O O O Hf O O Hf O Hf O O O Hf Hf O O O Hf Hf O O O O Hf O O Hg O O O Sc Hg O Sc O Sc O O O Sc O Hg O Hg", "tags": "101110011011010001010010011000100001011110010000100011110011111001010101211122122221221112212111211211222111121122221212211221122111221221112221111111111111111111", "positions_angstrom": [[7.941, 2.629, 9.857], [5.072, 6.774, 6.543], [6.497, 4.737, 9.086], [7.528, 4.506, 11.509], [1.366, 8.058, 12.001], [7.881, 7.636, 6.206], [1.552, 8.604, 6.548], [5.537, 9.209, 10.726], [4.982, 5.267, 9.481], [4.148, 9.952, 6.381], [8.244, 9.452, 11.202], [5.22, 6.732, 10.152], [2.979, 3.093, 6.45], [5.285, 0.931, 12.43], [3.766, 5.393, 8.272], [9.77, 1.144, 8.637], [4.413, 2.364, 6.682], [2.878, 7.031, 16.44], [8.202, 1.289, 9.041], [4.344, 4.346, 10.648], [1.189, 4.68, 8.032], [5.832, 3.13, 6.374], [5.096, 8.977, 13.379], [2.469, 7.542, 7.413], [9.342, 5.638, 5.484], [1.181, 6.462, 11.9], [5.745, 9.903, 12.237], [9.357, 4.074, 5.931], [6.7, 7.83, 8.397], [0.802, 9.751, 7.412], [0.844, 6.253, 10.282], [0.252, 5.694, 8.893], [4.373, 0.968, 5.833], [9.897, 6.681, 7.892], [2.63, 5.498, 5.95], [7.752, 7.971, 10.698], [3.447, 0.871, 8.835], [10.37, 4.926, 16.034], [0.817, 9.782, 9.932], [3.104, 3.108, 12.626], [0.252, 5.916, 13.169], [7.42, 2.819, 6.653], [1.883, 1.278, 8.651], [4.771, 5.062, 13.231], [0.444, 3.66, 5.843], [4.423, 2.023, 8.27], [1.805, 4.212, 6.575], [0.62, 0.262, 8.651], [5.67, 0.559, 16.304], [3.784, 10.035, 7.973], [9.432, 7.019, 6.352], [6.34, 7.835, 6.82], [5.684, 6.663, 15.283], [9.379, 4.874, 9.563], [6.269, 7.952, 9.987], [2.56, 5.674, 12.071], [8.34, 2.939, 5.245], [7.462, 1.465, 7.587], [3.702, 6.248, 17.677], [3.606, 0.716, 10.395], [3.671, 4.517, 12.121], [9.856, 5.533, 14.502], [4.609, 5.569, 14.75], [3.541, 6.37, 6.998], [8.438, 3.956, 7.329], [7.941, 10.468, 9.928], [2.795, 9.296, 5.675], [7.894, 4.274, 9.949], [5.598, 9.187, 6.255], [9.706, 9.448, 11.814], [0.24, 7.899, 5.809], [0.799, 9.518, 11.542], [7.857, 3.127, 21.737], [4.489, 3.121, 18.195], [7.81, 6.51, 19.55], [3.527, 8.462, 16.128], [7.857, 10.128, 21.737], [4.019, 1.374, 22.234], [6.639, 4.638, 19.407], [1.353, 6.623, 23.329], [7.901, 1.376, 23.694], [10.385, 6.625, 21.935], [10.384, 3.124, 21.937], [7.892, 3.022, 19.442], [2.648, 4.873, 23.705], [1.354, 3.123, 23.329], [9.016, 6.868, 17.814], [8.865, 10.038, 17.953], [6.421, 6.839, 18.133], [7.9, 4.875, 23.692], [6.608, 3.122, 23.324], [0.725, 9.759, 19.327], [9.271, 4.874, 22.221], [2.947, 3.153, 19.529], [8.585, 3.345, 16.043], [7.755, 10.214, 19.658], [0.207, 1.373, 23.75], [9.207, 1.349, 19.951], [9.566, 1.553, 16.261], [5.461, 1.372, 23.755], [7.147, 8.969, 15.837], [1.704, 4.54, 18.753], [1.354, 10.122, 23.33], [0.207, 4.874, 23.751], [2.607, 6.627, 21.748], [7.292, 4.848, 16.69], [10.342, 1.103, 18.104], [9.161, 5.006, 19.952], [5.307, 1.074, 18.273], [10.383, 10.123, 21.938], [1.555, 1.753, 18.92], [3.876, 1.336, 20.156], [5.132, 10.123, 21.942], [6.608, 6.622, 23.323], [2.648, 1.376, 23.706], [5.46, 8.372, 23.755], [7.46, 7.035, 16.216], [9.271, 1.374, 22.222], [0.592, 9.995, 16.844], [2.606, 3.128, 21.746], [7.858, 6.627, 21.736], [5.455, 4.98, 17.75], [4.875, 4.279, 15.761], [2.648, 8.376, 23.703], [4.02, 8.373, 22.232], [8.668, 8.337, 20.069], [0.014, 5.235, 18.103], [5.461, 4.873, 23.754], [7.9, 8.375, 23.691], [1.307, 7.204, 16.854], [2.658, 10.205, 19.575], [0.006, 8.415, 18.043], [0.206, 8.372, 23.752], [5.132, 3.123, 21.942], [3.601, 0.593, 14.45], [6.608, 10.122, 23.324], [9.271, 8.373, 22.221], [1.525, 0.153, 12.394], [6.622, 1.518, 19.927], [3.464, 8.391, 20.049], [5.132, 6.622, 21.94], [4.019, 4.873, 22.233], [2.606, 10.129, 21.747], [3.857, 4.916, 20.161], [7.336, 2.976, 12.873], [7.422, 2.111, 14.819], [8.934, 6.794, 14.92], [8.996, 4.189, 14.216], [2.691, 6.522, 19.604], [4.469, 2.35, 15.107], [0.723, 6.918, 19.254], [7.7, 0.461, 16.167], [6.127, 9.799, 18.764], [3.287, 1.154, 12.258], [9.567, 3.341, 18.081], [3.566, 0.135, 17.918], [7.294, 2.15, 17.611], [5.1, 9.298, 15.289], [7.368, 9.949, 12.455], [0.014, 2.683, 11.923], [3.104, 6.093, 15.107], [2.05, 0.016, 15.596]]}, "structure_after_r2SCAN": {"cell_angstrom": [10.5, 10.5, 29.0], "elements": "O O O O O O Si O Si Si Si O O O O O Si Si Si O O O O O O Si Si Si O O O Si O O O O Si O O O O Si O O O O Si Si O O Si Si O O Si O O O O O Si Si Si Si O O O Si O O O Si O O Hf O O Hf O Hf O O O Hf O Hf O O O O Hf O Hf Hf Hf Hf O O O O O O Hf O O O Hf O Hf O O O O Hf O O Hf Hf O O O Hf O O Hf O Hf O O O Hf Hf O O O Hf Hf O O O O Hf O O Hg O O O Sc Hg O Sc O Sc O O O Sc O Hg O Hg", "tags": "101110011011010001010010011000100001011110010000100011110011111001010101211122122221221112212111211211222111121122221212211221122111221221112221111111111111111111", "positions_angstrom": [[7.976, 2.663, 9.847], [5.072, 6.774, 6.543], [6.546, 4.754, 8.886], [7.482, 4.75, 11.268], [1.466, 8.3, 11.969], [7.881, 7.636, 6.206], [1.552, 8.604, 6.548], [5.546, 9.289, 10.496], [5.048, 5.257, 9.365], [4.148, 9.952, 6.381], [8.17, 9.473, 11.24], [5.279, 6.677, 10.144], [2.979, 3.093, 6.45], [5.336, 1.224, 11.963], [3.766, 5.393, 8.272], [9.77, 1.144, 8.637], [4.413, 2.364, 6.682], [2.737, 7.214, 15.813], [8.202, 1.289, 9.041], [4.44, 4.218, 10.453], [1.189, 4.68, 8.032], [5.832, 3.13, 6.374], [4.726, 9.379, 13.011], [2.469, 7.542, 7.413], [9.342, 5.638, 5.484], [1.392, 6.701, 11.639], [5.625, 10.13, 11.918], [9.357, 4.074, 5.931], [6.7, 7.83, 8.397], [0.802, 9.751, 7.412], [0.873, 6.517, 10.115], [0.252, 5.694, 8.893], [4.373, 0.968, 5.833], [9.897, 6.681, 7.892], [2.63, 5.498, 5.95], [7.718, 7.989, 10.74], [3.447, 0.871, 8.835], [10.369, 4.958, 15.435], [0.69, 9.829, 9.962], [2.801, 3.306, 12.3], [0.493, 5.968, 12.774], [7.42, 2.819, 6.653], [1.883, 1.278, 8.651], [4.788, 4.986, 12.918], [0.444, 3.66, 5.843], [4.423, 2.023, 8.27], [1.805, 4.212, 6.575], [0.62, 0.262, 8.651], [5.828, 0.643, 15.711], [3.784, 10.035, 7.973], [9.432, 7.019, 6.352], [6.34, 7.835, 6.82], [5.611, 6.951, 14.659], [9.473, 4.845, 9.562], [6.27, 7.94, 9.951], [2.824, 5.987, 11.645], [8.34, 2.939, 5.245], [7.462, 1.465, 7.587], [3.614, 6.51, 17.039], [3.486, 0.555, 10.384], [3.642, 4.592, 11.802], [9.966, 5.419, 13.888], [4.56, 5.782, 14.302], [3.541, 6.37, 6.998], [8.438, 3.956, 7.329], [7.961, 10.508, 9.983], [2.795, 9.296, 5.675], [7.927, 4.321, 9.775], [5.598, 9.187, 6.255], [9.615, 9.503, 11.947], [0.24, 7.899, 5.809], [0.676, 9.653, 11.544], [8.049, 3.331, 20.992], [4.563, 3.231, 17.546], [7.898, 6.692, 18.852], [3.358, 8.663, 15.562], [8.048, 10.332, 20.993], [4.21, 1.577, 21.489], [6.791, 4.854, 18.837], [1.545, 6.826, 22.584], [8.092, 1.579, 22.949], [10.577, 6.828, 21.19], [10.576, 3.328, 21.192], [8.023, 3.222, 18.794], [2.839, 5.077, 22.96], [1.545, 3.326, 22.585], [9.034, 6.995, 17.088], [8.888, 10.262, 17.239], [6.434, 7.011, 17.492], [8.092, 5.078, 22.948], [6.799, 3.326, 22.579], [0.838, 10.027, 18.531], [9.462, 5.077, 21.477], [3.006, 3.305, 18.833], [8.567, 3.464, 15.522], [7.86, 10.41, 18.969], [0.399, 1.576, 23.005], [9.35, 1.542, 19.241], [9.672, 1.696, 15.506], [5.652, 1.576, 23.01], [7.253, 9.002, 15.237], [1.757, 4.751, 18.199], [1.545, 10.326, 22.585], [0.398, 5.078, 23.006], [2.798, 6.83, 21.003], [7.269, 4.95, 16.106], [10.424, 1.294, 17.39], [9.307, 5.219, 19.219], [5.454, 1.253, 17.647], [10.575, 10.326, 21.194], [1.7, 1.961, 18.063], [3.986, 1.498, 19.416], [5.323, 10.326, 21.197], [6.799, 6.825, 22.578], [2.84, 1.58, 22.962], [5.652, 8.575, 23.01], [7.466, 7.028, 15.54], [9.462, 1.577, 21.477], [0.474, 10.039, 16.067], [2.797, 3.331, 21.002], [8.05, 6.83, 20.992], [5.331, 5.241, 17.425], [4.782, 4.626, 15.449], [2.84, 8.579, 22.959], [4.211, 8.576, 21.488], [8.886, 8.538, 19.266], [0.106, 5.441, 17.455], [5.652, 5.076, 23.01], [8.091, 8.578, 22.947], [1.153, 7.245, 16.176], [2.78, 10.359, 18.855], [-0.07, 8.611, 17.421], [0.398, 8.575, 23.007], [5.323, 3.326, 21.197], [3.626, 0.994, 14.157], [6.799, 10.325, 22.579], [9.463, 8.576, 21.477], [1.252, 0.513, 12.316], [6.745, 1.707, 19.276], [3.583, 8.579, 19.296], [5.324, 6.826, 21.196], [4.21, 5.076, 21.489], [2.797, 10.332, 21.003], [4.099, 5.141, 19.285], [7.012, 3.263, 12.567], [7.382, 2.268, 14.331], [8.731, 6.442, 14.111], [9.445, 3.879, 13.463], [2.719, 6.745, 18.934], [4.349, 2.709, 14.92], [0.783, 7.16, 18.586], [7.815, 0.487, 15.453], [6.192, 9.949, 18.19], [3.348, 1.385, 12.109], [9.659, 3.469, 17.418], [3.704, 0.294, 17.187], [7.418, 2.294, 16.992], [5.126, 9.375, 14.939], [7.198, 9.995, 12.417], [0.045, 2.169, 12.905], [3.03, 6.296, 14.48], [2.065, 0.206, 15.137]]}, "run_times": ["melt and quench of 2 cells with the learned potential PET-MAD, 64 runs (162 atoms): 2,800 to 8,957 s each on 4 vCPUs (AMD EPYC, Intel Xeon).", "r²SCAN relaxation, 122 runs (162 atoms): 133 to 1,452 s each on 16 vCPUs (AMD EPYC, Intel Xeon).", "HSE06 single point, 2 runs (162 atoms): 422 to 810 s each on 16 vCPUs (AMD EPYC, Intel Xeon)."]}